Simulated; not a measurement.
{"formula": "CuZnAuF6", "space_group": "C2/c", "property": "relaxed structure and formation energy", "method": {"name": "r²SCAN", "program": "dft", "known_error": "On oxides and halides in our tests, it missed measured formation enthalpies by 0.07 eV per atom and volumes by 1% on average. Its competing phases and elements may have used any of our builds. Put on one zero, their energies agreed within 0.13 meV per atom in nine of ten, but about one magnetic run in fifty ended in another state."}, "notes": ["A learned potential took the relaxation's first steps, and DFT finished it. No distortion of lower symmetry was looked for, except any that an order of spins or orbitals brings, so the crystal may be unstable against one.", "The values with spin–orbit coupling rest on a further run, with no atom moved and the spins started along c. All the others leave it out.", "The hull is built from a list of measured and predicted phases of these elements, in the same method. Most of those were relaxed by a learned potential and then loosely by DFT, which in a few left the potential's cell as it was.", "In our tests the cohesive energies of 22 transition metals missed by 0.4 eV per atom on average, and a compound carries its elements' errors in proportion.", "A label such as F1 counts that element's sites, in the structure's order.", "Through its 6 F, Cu shares edges with 3 Zn, and corners with 6 Au. Through its 6 F, Zn shares edges with 3 Cu, and corners with 6 Au. Through its 6 F, Au shares corners with 6 Cu and 6 Zn.", "The formation energy is relative to fcc Cu, hcp Zn, fcc Au and F₂ molecules.", "Our list of phases has no other structure of this formula, so none was compared.", "Its gap is called direct or indirect in the zone of the magnetic cell, which is twice as large as the crystal's primitive cell and folds its bands.", "r²SCAN can choose the wrong magnetic order, or give one to a crystal that really has none."], "caution": "Some of these results are doubtful; see the notes after them.", "structure": {"cell": {"a": 5.656, "b": 8.712, "c": 9.724, "beta": 95.74}, "sites": [["Cu", "4e", 0, 0.3284, 0.25], ["Zn", "4e", 0, 0.6639, 0.25], ["Au", "4a", 0, 0, 0], ["F", "8f", 0.1078, 0.4883, 0.1415], ["F", "8f", 0.1301, 0.1796, 0.6275], ["F", "8f", 0.1527, 0.1737, 0.1471]], "relaxed_in": "r²SCAN", "before_relaxation": {"source": "a calculated one from the Alexandria database", "space_group": "P-31c", "cell": {"a": 5.344, "c": 9.789}, "sites": [["Cu", "2c", "1/3", "2/3", 0.25], ["Zn", "2d", "2/3", "1/3", 0.25], ["Au", "2b", 0, 0, 0], ["F", "12i", 0.0075, 0.3582, 0.1388]]}}, "values": {"formation_energy_eV_per_atom": -1.75, "energy_above_hull_meV_per_atom": 81, "cohesive_energy_eV_per_atom": 3.31, "band_gap_eV": 1.12, "gap_is_direct": true, "least_direct_gap_eV": 1.12, "density_g_per_cm3": 6.13, "volume_Å3_per_atom": 13.24, "magnetic_order": "antiferromagnetic", "kind_of_order_is_decided_in_this_method": true, "net_moment_μB_per_formula_unit": 0.0, "formation_energy_with_spin_orbit_eV_per_atom": -1.751, "band_gap_with_spin_orbit_eV": 1.11, "dimensions_of_bonding": 3, "is_polar": false, "nearest_neighbours_Å": {"Cu–F": 1.89, "Zn–F": 1.99, "Au–F": 2.08}, "neighbours": {"Cu": "6 F (2 at 1.89, 2 at 1.93 and 2 at 2.30 Å) [CuF₆ octahedron, uneven bonds, angles 79 to 98°]", "Zn": "6 F (2 at 1.99, 2 at 2.00 and 2 at 2.12 Å) [ZnF₆ octahedron, angles 79 to 96°]", "Au": "6 F (2 at 2.08, 2 at 2.20 and 2 at 2.73 Å) [AuF₄ square]", "F1": "1 Cu at 1.89 Å, 1 Zn at 1.99 Å (Cu–F–Zn 98°) and 1 Au at 2.73 Å", "F2": "1 Zn at 2.00 Å, 1 Au at 2.08 Å and 1 Cu at 2.30 Å", "F3": "1 Cu at 1.93 Å, 1 Zn at 2.12 Å and 1 Au at 2.20 Å"}, "shortest_distances_of_other_pairs_Å": {"Cu–Zn": 2.92, "Cu–Au": 3.75, "Zn–Au": 3.81}, "lowest_mixture_of_other_formulas": [{"formula": "ZnAu2F8", "space_group": "P2_1/c", "share_of_atoms": 0.407, "formation_energy_eV_per_atom": -1.582, "structure_is_from": "the Materials Project"}, {"formula": "CuF2", "space_group": "P2_1/c", "share_of_atoms": 0.333, "formation_energy_eV_per_atom": -1.833, "structure_is_from": "the Materials Project"}, {"formula": "ZnF2", "space_group": "P4_2/mnm", "share_of_atoms": 0.222, "formation_energy_eV_per_atom": -2.591, "structure_is_from": "the Materials Project"}, {"formula": "Au", "share_of_atoms": 0.037}], "energy_above_that_mixture_meV_per_atom": 81}, "notes_on_the_results": {"notes": ["The crystal's relaxation began in space group P-31c with 18 atoms in the primitive cell, and didn't keep that symmetry.", "Against the structure on which the magnetic orders were first compared, the lowest one's relaxation strains the crystal by up to 9.7% and shifts atoms by up to 0.33 Å.", "Without a U, the gap in r²SCAN of a compound with moments on an open d shell can be several times too narrow."]}, "run_times": {"relaxation_and_ground_state": ["The learned potential PET-MAD, first guess at the structure, which DFT may not use (18 atoms): 14 s on 4 vCPUs (Intel Xeon).", "r²SCAN single point, 5 runs (18 atoms): from 12 s (150 k-points, light settings) to 32 s (150 k-points, spin-polarised, light settings) on 4 vCPUs (AMD EPYC), summing to 1.7 min.", "r²SCAN single point, 13 runs (spin-polarised): from 11 s (18 atoms, 192 k-points, light settings) to 59 s (36 atoms, 250 k-points) on 16 vCPUs (AMD EPYC), summing to 7.2 min.", "r²SCAN relaxation, 6 runs (spin-polarised): from 14 s (36 atoms, 24 k-points, 2 steps) to 2.2 min (36 atoms, 90 k-points, 12 steps) on 16 vCPUs (AMD EPYC), summing to 6.5 min.", "r²SCAN single point with band energies, 3 runs (36 atoms, spin-polarised): from 14 s (16 k-points, bands at 10 k-points) to 60 s (250 k-points, bands at 11 k-points) on 16 vCPUs (AMD EPYC), summing to 2.2 min.", "r²SCAN+SOC single point with band energies (36 atoms, 16 k-points, bands at 10 k-points): 47 s on 16 vCPUs (AMD EPYC).", "Together these used 4.6 vCPU-hours."]}}